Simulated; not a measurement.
{"material": "amorphous Nb₃₇Al₃₅La₂₈ oxide", "nominal_atomic_percent": {"Al": 12.2, "La": 9.76, "Nb": 12.89, "O": 65.16}, "how_its_cells_were_made": "The learned potential PET-MAD-S 1.6 cooled 6 melts of about 100 atoms (starting temperature 3600 to 4300 K) at 79 to 94 K/ps, with its pressure corrected to DFT's, to 45% of their starting temperature, and then to 300 K in a few ps. VASP, in r²SCAN+rVV10 without spin, then relaxed each glass's atoms and volume at 0 K. Springs kept the hot anions from pairing. So fast a quench leaves more disorder than a real glass has, and the composition may really crystallise or unmix.", "cell": "Number 3 of 6. One cell's values scatter about the glass's.", "atoms_in_the_cell": {"Al": 12, "La": 11, "Nb": 13, "O": 67}, "structure": {"method": "A learned potential's quench, last relaxed in r²SCAN+rVV10 by our DFT code.", "cubic_cell_side_angstrom": 11.169, "positions_angstrom": {"Al": [[5.36, 6.94, 1.38], [8.79, 10.12, 6.96], [4.01, 11.09, 6.35], [6.52, 10.66, 8.15], [2.45, 5.91, 3.08], [6.93, 8.26, 5.28], [9.7, 2.42, 4.04], [11.04, 5.47, 7.69], [0.29, 4.48, 4.87], [4.85, 6.2, 4.38], [8.87, 10.51, 4.13], [0.24, 2.59, 8.09]], "La": [[0.76, 3.55, 1.41], [3.25, 4.96, 7.16], [3.38, 1.62, 9.21], [3.26, 9.11, 3.82], [10.4, 11.16, 9.54], [6.58, 1.4, 0.35], [2.32, 7.33, 10.53], [8.95, 6.58, 1.16], [7.38, 7.16, 8.21], [10.61, 7.57, 5.22], [0.78, 0.34, 5.45]], "Nb": [[0.28, 8.75, 2.09], [3.94, 1.69, 3.24], [10.02, 0.54, 1.79], [6.83, 9.7, 2.27], [2.46, 9.01, 7.57], [6.2, 3.78, 8.6], [9.24, 3.73, 9.73], [4.92, 9.71, 10.4], [10.49, 7.74, 9.32], [3.94, 4.33, 0.17], [6.82, 1.74, 5.78], [1.97, 11.08, 0.75], [7.87, 5.04, 4.62]], "O": [[5.49, 5.33, 0.74], [11.09, 7.65, 0.25], [9.67, 9.84, 2.49], [8.17, 0.11, 8.14], [0.45, 6.11, 9.24], [5.04, 2.29, 1.86], [5.34, 7.75, 4.95], [5.99, 4.99, 4.95], [10.72, 2.43, 9.77], [11.02, 1.0, 7.47], [1.54, 0.48, 10.19], [6.53, 10.17, 0.44], [7.84, 5.35, 2.88], [3.0, 0.29, 2.36], [2.64, 5.33, 1.32], [7.25, 9.21, 6.74], [5.59, 0.33, 9.46], [4.71, 3.09, 7.67], [9.77, 4.57, 0.12], [2.72, 2.84, 0.16], [3.9, 9.32, 6.34], [7.73, 2.68, 9.89], [9.82, 5.16, 4.9], [8.01, 4.96, 8.89], [0.88, 5.42, 6.27], [3.22, 5.66, 4.75], [10.25, 3.94, 7.9], [5.23, 3.17, 10.22], [2.12, 9.17, 1.07], [5.61, 5.49, 8.15], [9.81, 2.55, 2.29], [7.25, 2.9, 7.2], [3.89, 11.15, 0.04], [3.38, 5.22, 9.86], [4.3, 6.77, 2.78], [4.62, 8.04, 0.21], [5.63, 0.38, 6.81], [2.68, 0.04, 7.49], [7.96, 0.34, 5.41], [0.71, 1.23, 1.62], [2.69, 2.94, 3.28], [10.03, 0.69, 3.92], [5.43, 2.0, 4.63], [6.13, 9.11, 9.01], [1.87, 3.16, 7.96], [9.6, 9.19, 8.31], [9.95, 6.84, 7.56], [10.26, 7.45, 2.87], [8.14, 2.99, 4.69], [8.78, 7.42, 10.12], [1.19, 9.03, 6.19], [0.93, 4.96, 3.33], [11.16, 10.33, 0.7], [7.93, 6.82, 5.59], [5.22, 10.05, 2.92], [0.91, 9.89, 3.46], [7.7, 9.14, 4.0], [6.88, 7.78, 1.75], [3.28, 0.39, 4.85], [11.16, 2.77, 4.97], [7.79, 0.2, 2.58], [1.67, 7.52, 3.03], [2.72, 7.21, 7.89], [9.81, 9.8, 5.55], [9.04, 0.77, 0.26], [3.39, 9.28, 9.38], [0.85, 8.91, 9.14]]}}, "density": {"method": "The volume that VASP's r²SCAN+rVV10 gave after the learned potential's quench.", "known_error": "It was 4% from the measured density (root mean square) in 45 oxide glasses and dense films.", "g_per_cm3": 4.92}, "thermal_conductivity": {"method": "Calculated by the harmonic theory of Allen and Feldman, in r²SCAN+rVV10 without spin, by our plane-wave PAW DFT code. That relaxed the cell's atoms again at its volume, to 0.003 eV/Å, and found its force constants by perturbation theory, at 500 eV and Γ. They were interpolated to 4×4×4 wavevectors, with the long-ranged forces of the Born charges. A mode's diffusivity sums its couplings to the others by the heat flux, and we gave that sum's delta function a Gaussian's standard deviation of 1.1 meV, which is four spacings of the lower half of the modes. The modes have Bose–Einstein statistics, and the structure is frozen at every temperature. Anharmonicity, the long free paths of sound waves, any electrons' heat and a film's interfaces are left out.", "known_error": "It usually reads low, and it failed its check on films. For about 55 bulk oxide glasses at room temperature, it gave a median 0.8 of the measured value, and 0.65 to 1.1 for eight in ten. About a quarter of those were measured as diffusivities, which we multiplied by our own heat capacities. For 19 oxide and nitride films the median was 0.8 too, but that range was 0.5 to 1.6, and it predicted the changes between one laboratory's films no better than assuming none. In–Zn and In–Ga–Zn oxides read 0.45 to 0.75, and no oxide of Hf or Zr could be checked. Other temperatures are nearly unchecked, and the cold values can be much lower still, as Si₃N₄'s was at 100 K.", "at_300_k_w_per_m_k": 0.783, "along_x_y_and_z_at_300_k_w_per_m_k": [0.791, 0.753, 0.805], "by_temperature_w_per_m_k": {"100 K": 0.395, "150 K": 0.544, "200 K": 0.651, "250 K": 0.727, "300 K": 0.783, "400 K": 0.854, "500 K": 0.895, "600 K": 0.92}}, "dielectric_response": {"method": "Perturbation theory in r²SCAN+rVV10 by our DFT code, on a shifted 2×2×2 mesh, with the ions' part from the harmonic modes at Γ. One soft mode can dominate that part in a cell.", "known_error": "These weren't themselves checked against measurements. In 356 oxide cells both constants were a median 2% above those of a method in VASP, whose static constant erred by about 25% against measured oxides. That one was 1.6 to 1.8 times too high for five of nine films with much La or Zr, and only 0.4 to 0.6 of the four highest measured constants, those of Nb₂O₅, SrTa₂O₆, LaLuO₃ and a bismuth borate.", "electronic_dielectric_constant": 4.0, "static_dielectric_constant": 21.0, "mean_born_charges_e": {"Al": 2.88, "La": 4.3, "Nb": 5.45, "O": -2.28}}, "run_times": ["r²SCAN+rVV10 relaxation, perturbation theory with a field and Allen–Feldman sums in our DFT code (103 atoms): 557 s on 16 vCPUs (AMD EPYC)."]}